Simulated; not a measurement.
{"film": "amorphous In₂O₃", "defect": "one added H", "method": "Plane-wave PAW DFT in VASP 6.6.1, with the potentials In_d, Ga_d_GW, Zn, O and H, at 450 eV, in a periodic amorphous cell of about 72 metal atoms, made self-consistent at the one k-point (¼, ¼, ¼). Each run begins with a rough one in PBEsol, which in a charged cell gives a BRMIX warning, as it starts from neutral atoms. Every run is a single point at a structure that r²SCAN relaxed in our DFT code, in a cell that a learned potential had quenched. A defect's structure is a minimum from a search about one site. It needn't be the lowest there, nor its charge the stable one. The cell has one defect for about 100 O, and a uniform background cancels any charge. Its O are matched to the perfect film's by the least movement, which also names any vacant site, and a distance from the defect is from the nearest of that site and its H. r²SCAN and LAK are meta-GGAs, and HSE06 is a screened hybrid. A shift is a core electron's binding energy, as XPS sees it, less its element's mean in the perfect cell. An initial-state shift has no hole, and is that of the depth of r²SCAN's 1s level, for the metals too. A shift with the hole comes from the cost in total energy of taking an electron from one atom's O 1s, In 3d, Ga 2p or Zn 2p shell and out of the cell, while the valence electrons relax, without spin, and the atoms and the other core electrons are held. That cost less the 1s level's depth is set against its mean over eight O, or two atoms of that metal, drawn at random from the perfect cell, and the difference is added to the initial-state shift. A defect's cell is aligned with the perfect one on the levels of the half of the atoms that lie furthest from the defect. The atoms described are any hydroxyl's O, the nearest metal to any H on metal and, where electrons are trapped, the nearby metal or pair of metals whose spheres gain most s electrons in r²SCAN. Beside an H, those must also match the metals that hold the electrons in our DFT code. If that leaves no O or no metal, the most changed one is added, which is that within 4 Å whose 1s level the defect moves most, up or down. In, Ga and Zn count as bonded to O within 2.65, 2.35 and 2.5 Å, and to H within 2.45, 2.2 and 2.25, and H to O within 1.3.", "film's_making": "The film is modelled by 7 cubic, periodic and stoichiometric cells of 180 atoms, with no surface and no hydrogen of their own. A learned potential cooled each from a melt, at 30 K/ps from 1,900 to 700 K, at no pressure. Most compositions were cooled more slowly, but those like this one then tend to crystallise. 5 more of this film's cells were dropped for beginning to crystallise. r²SCAN relaxed the cells to zero pressure, though a cube keeps a shear stress of about 1 GPa, and aged them: it put a vacancy (neutral, and +2) or a proton at each O, or a hydride beside each metal atom, relaxed, undid that and relaxed again, and kept any form that was over 0.04 eV lower with no O–O or metal–metal bond. A wider search can still find lower ones. A sputtered or ALD film isn't made so, and its structure may differ.", "known_errors": "An initial-state shift can have the wrong sign beside a defect: in our first 450 or so defects, r²SCAN's hole added 0.4 to 1.0 eV at a hydroxyl, and took 0.3 to 1.0 eV from a metal with trapped electrons, 0.2 ± 0.1 from a hydride's metal and 0.1 ± 0.2 from an O beside a vacancy. Beside a charged defect that was alone, with no free carriers, the shifts would be roughly 0.2 eV higher for each positive charge and lower for each negative one, which can be 100% of them, and that isn't added. The few drawn atoms leave the zero of the shifts with a hole unsure by about 0.04 eV, or 8% of a shift of 0.5 eV. In five defects' cells, a cutoff of 600 eV or four k-points moved r²SCAN's shifts by at most 0.01 eV, or 2% of their mean size. Between gases, such shifts were within about 5% of those of PySCF with all electrons, though each metal had only two or three gases. No larger cell was tried, and no second code has repeated a film.", "lab_check": "Against hydroxyls' measured O 1s shifts in eight crystalline hydroxides and oxyhydroxides, r²SCAN's were 14% (0.16 eV) off on average, mostly too small, which passes our bar of 25%. LAK's and HSE06's were 12% off. In amorphous InGaZnO₄, ZnGa₂O₄ and ZnAl₂O₄, seven separations of O 1s from a metal's line, less the same in that metal's own oxide, were 92% (0.23 eV) off in r²SCAN, which misses that bar, though the sources themselves scatter by 0.1 to 0.3 eV. The shifts of metal–metal bonds in GaSe and InSe had the right sign and were 33% too small, but are too few for a test. No shift at a vacancy or a hydride was checked.", "series": "XPS shifts: added H atoms in amorphous In₂O₃", "cell": {"name": "cell 1, site 163", "atoms_with_no_defect": "In72 O108", "side_Å": 13.46, "film's_density_g/cm³": 6.77}, "charge": "+1", "hydrogen_is": "a hydroxyl", "atoms_within_4_Å_of_the_defect_or_described_below,_by_their_numbers_in_this_cell,_xyz_in_Å": "H 180: 0.00 0.00 0.00; O 114: 0.24 0.83 0.48; O 144: 0.10 -1.79 -0.98; In 11: 1.58 -0.16 1.97; In 32: 0.01 2.32 -1.09; O 142: 0.20 -1.79 1.87; In 44: -1.28 -2.60 0.54; O 165: 1.03 1.33 -2.59; In 34: -0.95 2.07 2.10; O 156: -1.67 1.46 -2.22; O 164: 2.87 -1.20 0.82; In 48: 1.82 -2.76 -0.26; O 163: 0.11 0.59 3.31; In 31: -0.43 -1.49 -3.07; O 138: -2.99 -1.72 -0.40; O 117: -1.73 3.04 0.37; O 176: -2.42 0.62 2.62; In 61: -3.32 0.04 -1.89; In 54: -1.12 -1.15 3.53; In 9: -3.62 -0.58 1.37; O 172: -3.80 0.98 -0.08", "about_this_form": ["This form is a minimum in r²SCAN, but not in HSE06. Relaxing it in HSE06 in our DFT code led to another structure, with a move of 0.6 Å. All values here, HSE06's included, are at r²SCAN's structure."], "atoms": [{"line": "O 1s of atom 114", "is": "a hydroxyl's O", "neighbours_(and_how_many_O_each_metal_has)": "In at 2.18 Å (6 O), In at 2.23 Å (5 O), In at 2.36 Å (6 O); H at 0.984 Å", "from_the_defect_Å": 0.98, "in_the_perfect_film": "In at 2.05 Å (6 O), In at 2.07 Å (5 O), In at 2.11 Å (6 O)", "moved_from_there_Å": 0.33, "initial-state_shift_in_r²SCAN_eV": 1.27, "of_which_the_change_from_the_perfect_film_eV": 1.76, "shift_with_the_hole_eV": {"r²SCAN": 2.08, "LAK": 2.24, "HSE06": 2.1}}, {"line": "In 3d of atom 34", "is": "the most changed metal within 4 Å", "neighbours": "O at 2.12, 2.13, 2.17, 2.19, 2.20 and 2.36 Å; nearest metal In at 3.22 Å", "from_the_defect_Å": 3.09, "in_the_perfect_film": "O at 2.11, 2.13, 2.16, 2.20, 2.21 and 2.27 Å; nearest metal In at 3.23 Å", "moved_from_there_Å": 0.04, "initial-state_shift_in_r²SCAN_eV": 0.34, "of_which_the_change_from_the_perfect_film_eV": 0.61, "shift_with_the_hole_eV": {"r²SCAN": 0.37, "LAK": 0.39, "HSE06": 0.39}}], "other_atoms_within_4_Å": {"columns": "the atom (and its neighbours), its distance from the defect in Å, its initial-state shift in r²SCAN, and the change in that from the perfect film, in eV", "rows": ["O 144 (In3) 2.04 0.30 0.27", "In 11 (5 O) 2.53 0.37 0.60", "In 32 (6 O) 2.57 0.02 0.22", "O 142 (In4) 2.60 -0.01 0.09", "In 44 (6 O) 2.95 0.15 0.09", "O 165 (In3) 3.09 -0.31 0.01", "O 156 (In4) 3.14 -0.18 0.03", "O 164 (In3) 3.22 -0.13 0.19", "In 48 (5 O) 3.32 0.30 0.16", "O 163 (In4) 3.37 0.28 0.49", "In 31 (5 O) 3.44 0.39 0.01", "O 138 (In4) 3.47 -0.04 -0.02", "O 117 (In4) 3.52 0.51 0.26", "O 176 (In4) 3.62 0.25 0.22", "In 61 (6 O) 3.82 -0.08 -0.08", "In 54 (6 O) 3.88 0.09 0.07", "In 9 (5 O) 3.92 -0.27 0.04", "O 172 (In4) 3.92 -0.13 0.02"]}, "initial-state_shifts_in_r²SCAN_of_the_cell's_107_O_other_than_a_hydroxyl's": {"mean_change_from_the_perfect_film_of_the_10_within_4_Å_eV": 0.16, "greatest_eV": {"here": 0.83, "at_the_same_sites_in_the_perfect_film": 0.79}, "number_over_+0.8_eV": {"here": 1, "at_the_same_sites_in_the_perfect_film": 0}}, "rough_addition_to_the_shifts_beside_the_defect_if_it_were_alone,_with_no_background_or_free_carriers,_as_a_point_charge_in_the_film's_calculated_static_permittivity_eV": 0.16, "mean_seconds_for_one_hole_on_16_vCPUs,_with_the_last_two_starting_from_r²SCAN's_orbitals": {"the start in PBEsol": 227, "r²SCAN": 340, "LAK": 484, "HSE06": 2096}, "run_times": ["r²SCAN ground state, with core levels and field gradients, in VASP, 2 runs (180 to 181 atoms): 620 to 752 s each on 16 vCPUs (AMD EPYC, Intel Xeon).", "single points with a core hole in r²SCAN, then LAK, then HSE06, in VASP, 2 runs (181 atoms): 2,722 to 3,577 s each on 16 vCPUs (AMD EPYC, Intel Xeon).", "LAK ground state, with core levels and field gradients, in VASP (181 atoms): 889 s on 16 vCPUs (AMD EPYC).", "HSE06 ground state, with core levels and field gradients, in VASP (181 atoms): 3,074 s on 16 vCPUs (AMD EPYC)."]}